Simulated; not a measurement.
{"formula": "RbFeCrF6", "space_group": "C2", "property": "effective masses", "method": {"name": "r²SCAN+U without spin–orbit coupling or phonons, as the bare bands' conductivity masses, averaged over each edge's carriers at 300 K", "program": "The DFT code and BoltzTraP2 26.3.1"}, "notes": ["A carrier's mass is the harmonic mean over directions.", "The distance to the next band is the least at one k-point, among the states within 0.1 eV of the edge.", "A density-of-states mass is that of one band with both spins which would hold as many carriers.", "The moments are held in their order, which a real crystal may have lost at 300 K. Another order, even of nearly the same energy, can halve or double a heavy mass.", "Values are capped at 50 mₑ. A heavier mass is only rough, and the interpolation's noise can make it far too light.", "These masses can depend strongly on the U, and with the same U two codes differed by a quarter in one of our tests. Real carriers in such a crystal may hop as small polarons, which are left out.", "Coordinates of k are in the reciprocal axes of the conventional cell.", "The remaining notes are on the crystal's structure and ground state.", "The crystal's structure is within 0.1 Å of space group P312.", "In our tests on five chlorides and bromides, the gap in r²SCAN with a U was up to 1.5 eV too narrow. We have tested no fluoride, whose gap may be several eV too narrow.", "r²SCAN+U can choose the wrong magnetic order, or give one to a crystal that really has none.", "With a U, an order of the d orbitals can distort a crystal far more than it really does."], "caution": "Some of these results are doubtful; see the notes after them.", "structure": {"cell": {"a": 5.349, "b": 9.35, "c": 6.036, "beta": 90.08}, "sites": [["Rb", "2a", 0, 0, 0], ["Fe", "2b", 0, 0.6664, 0.5], ["Cr", "2b", 0, 0.334, 0.5], ["F", "4c", 0.1233, 0.4901, 0.3231], ["F", "4c", 0.1653, 0.1953, 0.3197], ["F", "4c", 0.1989, 0.8205, 0.3271]], "relaxed_in": "r²SCAN+U (U = 2.5 eV on Fe and 1 eV on Cr)", "starting_structure": "a calculated one from the Alexandria database"}, "values": {"electron_mass_mₑ": 19, "electron_masses_by_direction_mₑ": {"at 11° from the normal to the bc plane": 16, "along b": 20, "at 11° from c": 23}, "electron_density_of_states_mass_mₑ": 14, "effective_density_of_conduction_states_at_300_K_per_cm3": 1.2e+21, "conduction_bottom_at": "near k = (0.62, 0.04, 0.25)", "distance_to_the_next_conduction_band_of_its_spin_eV": 0.0, "distance_to_the_conduction_bottom_of_the_other_spin_eV": 0.78, "hole_mass_mₑ": "over 50", "hole_masses_by_direction_mₑ": {"along b": "over 50", "at 22° from the normal to the bc plane": "over 50", "at 20° from [10−1]": "over 50"}, "hole_density_of_states_mass_mₑ": 36, "effective_density_of_valence_states_at_300_K_per_cm3": 5.4e+21, "valence_top_at": "zone-boundary point k = (0, 1, 0.5)", "distance_to_the_next_valence_band_of_its_spin_eV": "over 3", "distance_to_the_valence_top_of_the_other_spin_eV": 1.44}, "ground_state": {"method": "r²SCAN+U", "program": "dft", "energy_above_hull_meV_per_atom": 22, "magnetic_order": "ferromagnetic", "kind_of_order_is_decided_in_this_method": false}, "notes_on_the_results": {"notes": ["Holes, whose edge lies at the zone-boundary point k = (0, 1, 0.5): 1100 mₑ along b, 2100 at 22° from the normal to the bc plane and 2800 at 20° from [10−1], with a harmonic mean of 1700. Their density-of-states mass, that of one band with both spins which would hold as many carriers as all their valleys do, is 35.9 mₑ. At the edge's own wavevector, the next band of its spin lies 4.00 eV lower. Among the states within 0.1 eV of the edge, that vertical distance falls to about 3.98 eV. The other spin's edge lies about 1.44 eV lower.", "The remaining notes are on the crystal's structure and ground state.", "The crystal's relaxation began in space group P312 with 9 atoms in the primitive cell, and didn't keep that symmetry.", "The crystal lies 22 meV per atom above another structure of this formula, one built by analogy with a form of RbCoCrF₆, in space group Imma.", "The magnetic order is undecided, since the lowest states are too close to rank with confidence."], "on_the_method": {"known_error": "We have no test on magnets or on bands as narrow as its electrons' and holes', whose masses depend strongly on the functional and the U, and whose real carriers often hop as small polarons."}}, "run_times": {"this_property": ["r²SCAN+U single point with band energies, 5 runs (9 atoms, 320 k-points, spin-polarised): from 12 s (bands at 78 k-points) to 32 s (bands at 114 k-points) on 16 vCPUs, summing to 1.9 min.", "BoltzTraP2, band interpolation and Boltzmann transport (9 atoms, 3 bands, 152 irreducible k-points): 3 s on 4 vCPUs (Intel Xeon).", "Together these used 31 vCPU-minutes."]}}